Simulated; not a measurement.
{"formula": "Na3Ag2HP4O14", "space_group": "P-1", "property": "refractive index and optical absorption", "method": {"name": "r²SCAN by independent particles, moved to HSE06's gap, without excitons, local fields, phonons or spin–orbit coupling", "program": "dft", "known_error": "We have no test on magnets, and in our tests on 54 other crystals with direct gaps over 1.2 eV, it missed the refractive index measured below the gap by 3% on average."}, "notes": ["The onsets share the error of HSE06's gap. We have no test on such magnets, and in our tests on 44 magnetic insulators of 3d metals HSE06 missed the measured gap by 0.7 eV on average.", "The remaining notes are on the crystal's structure and ground state.", "r²SCAN can choose the wrong magnetic order, or give one to a crystal that really has none."], "caution": "Some of these results are doubtful; see the notes after them.", "values": {"refractive_index_at_long_wavelengths": 1.76, "electronic_permittivity": 3.11, "refractive_index_at_589_nm": 1.98, "refractive_index_at_589_nm_by_polarisation": {"at 33° from a": 1.6, "at 21° from c": 1.81, "at 58° from b": 2.44}, "birefringence_at_long_wavelengths": 0.393, "birefringence_at_589_nm": 0.836, "abbe_number": null, "onset_of_direct_absorption_at_1_per_μm_eV": 2.42, "onset_above_band_gap_eV": 0.02, "onset_of_direct_absorption_at_10_per_μm_eV": 2.42, "direct_absorption_at_589_nm_per_μm": 0, "efficiency_of_an_ideal_solar_cell_0.5_μm_thick_by_direct_absorption_percent": 9.0}, "structure": {"cell": {"a": 5.269, "b": 5.324, "c": 12.977, "alpha": 94.72, "beta": 97.23, "gamma": 119.26}, "sites": [["Na", "1a", 0, 0, 0], ["Na", "2i", 0.3413, 0.1805, 0.5315], ["Ag", "2i", 0.2613, 0.052, 0.2676], ["H", "1c", 0, 0.5, 0], ["P", "2i", 0.0567, 0.5639, 0.6427], ["P", "2i", 0.2567, 0.5718, 0.8635], ["O", "2i", 0.021, 0.2284, 0.4044], ["O", "2i", 0.0976, 0.6537, 0.7686], ["O", "2i", 0.1201, 0.2411, 0.846], ["O", "2i", 0.1922, 0.7572, 0.3858], ["O", "2i", 0.1885, 0.6828, 0.9623], ["O", "2i", 0.3553, 0.6016, 0.6235], ["O", "2i", 0.4135, 0.2721, 0.1375]], "relaxed_in": "r²SCAN", "starting_structure": "a calculated one from the Open Quantum Materials Database"}, "ground_state": {"method": "r²SCAN", "program": "dft", "energy_above_hull_meV_per_atom": 12, "magnetic_order": "antiferromagnetic"}, "notes_on_the_results": {"notes": ["Every transition is moved up by 1.42 eV, which makes the least direct gap 2.42 eV, as in HSE06. The band gap in HSE06 is 2.40 eV, and without phonons nothing is absorbed between the two.", "The transition across r²SCAN's least direct gap is weak: its Kane energy 2|p|²/m is 0.14 eV, as a mean over polarisations. Several states lie at each end, and the Kane energy is summed over those at one end. No transition at that point up to 3.0 eV higher has a mean Kane energy of 1 eV. But absorption is strong just above that gap, so the transition across the least direct gap doesn't describe the edge.", "Some polarisation reaches 1 per μm at 2.42 eV, but from 2.65 to 2.88 eV none does, and only at 3.04 eV do they all. The first polarisation lies at 58° from b and the last at 41° from b, 67° apart. In between, the strongest absorption falls back to 0.00 per μm, at 2.74 eV.", "Up to 9 eV, the mean ε₂, smoothed by 0.1 eV, has peaks of 2.5 at 3.7 eV and 0.81 at 6.7 eV.", "The mean index doesn't rise from 656 nm to 486, where it is 1.90 and 0.69, so it has no Abbe number.", "Sunlight (AM1.5G) offers 7.5 mA/cm² above the band gap of 2.40 eV, of which a film 500 nm thick on a mirror, with no reflection at its front, absorbs 4.7. With only the radiative loss of a perfect absorber with that gap, a film's efficiency would be 9.0%. That is as uncertain as the absorption near the edge.", "The shift exceeds the gap that it corrects, so the strength of the absorption near the edge is uncertain. Where that absorption is strong, the index is uncertain too, even at long wavelengths. In a magnet one shift for all transitions is crude, and those within an ion's own shell, which colour many such crystals, are missing. Local fields, which are strong in a molecule or a molecular ion, would lower the index most along its bonds, and can halve the birefringence.", "A weaker band lies below the main absorption, and the onset at 1 per μm may be either's.", "The remaining notes are on the crystal's structure and ground state.", "Without a U, the gap in r²SCAN of a compound with moments on an open d shell can be several times too narrow."]}, "run_times": {"this_property": ["HSE06 single point with band energies (48 atoms, 16 k-points, bands at 5 k-points, spin-polarised): 94 s on 32 vCPUs (Intel Xeon).", "r²SCAN single point with independent-particle optics (48 atoms, 84 k-points, 306 bands, k·p interpolation between the k-points, spin-polarised): 7.2 min on 16 vCPUs (Intel Xeon).", "r²SCAN single point with independent-particle optics (48 atoms, 84 k-points, 1 k-point for the optics, 60 empty bands, spin-polarised): 2.0 min on 16 vCPUs (Intel Xeon).", "Together these used 3.3 vCPU-hours."]}}